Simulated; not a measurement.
{"formula": "Sr3MgBr8", "space_group": "C222", "property": "Bader charges", "method": {"name": "r²SCAN+rVV10, with Bader's analysis of the density", "program": "our DFT code", "known_error": "In our tests on over 100 crystals, our DFT code's and VASP's mean charges of an element differed by 0.01 e in the median, and by about 0.3 e at most, in perchlorates, where our DFT code's match a calculation with all the electrons."}, "notes": ["A Bader charge is not an oxidation state: in a salt it's usually smaller, and in an alloy it also counts how the atoms share the space.", "Our own script averages the atoms' charges, and gives any maximum of the density on a bond between two like atoms of a non-metal or metalloid to those atoms.", "The remaining notes are on the crystal's structure and ground state.", "The gap of a halide in r²SCAN+rVV10 is typically 25 to 35% too narrow, by our tests."], "values": {"mean_charges_e": {"Sr": 1.59, "Mg": 1.72, "Br": -0.81}, "mean_basin_volumes_Å3": {"Sr": 19.5, "Mg": 6.1, "Br": 44.2}}, "structure": {"cell": {"a": 8.418, "b": 12.415, "c": 8.513}, "sites": [["Sr", "2a", 0, 0, 0], ["Sr", "4k", 0.25, 0.25, 0.7437], ["Mg", "2d", 0, 0, 0.5], ["Br", "4g", 0, 0.2442, 0], ["Br", "4h", 0, 0.2151, 0.5], ["Br", "8l", 0.2309, 0.0051, 0.725]], "relaxed_in": "r²SCAN+rVV10", "starting_structure": "a calculated one from the Alexandria database"}, "ground_state": {"method": "r²SCAN+rVV10", "program": "our DFT code", "energy_above_hull_meV_per_atom": 84, "magnetic_order": "none"}, "notes_on_the_results": {"notes": ["The basins leave out 6% of the cell, where the density is under 0.001 electrons per bohr³."]}, "run_times": {"this_property": ["Our DFT code, r²SCAN+rVV10 single point with Bader charges (12 atoms, 90 k-points): 59 s on 4 vCPUs (Intel Xeon)."]}}